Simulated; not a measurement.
{"material": "amorphous SiO₂/largely crystalline HfO₂ with an oxide layer of 75% In and 25% Mg", "family": "dipole layers between amorphous silica and largely crystalline hafnia", "design": {"dopant": "Mg", "codopant": "In", "share": 75}, "added_cations_1e14_per_cm2": {"In": 5.44, "Mg": 1.81}, "method": "Learned potentials made this structure. NEP89 quenched the two films, and PET-MAD relaxed them, and then, with every mass set to 25 u, melted the middle of the stack at 5000 K, held it at 3200 K for 4.5 ps, cooled it to 1400 K in 9 ps and then to 100 K, and relaxed it. r²SCAN at 500 eV (PAW, Γ point, dipole correction) then relaxed it for up to 12 steps, towards 0.12 eV/Å. Atoms tagged 0 stayed where the potentials put them, and those tagged 2 moved as one body. The undoped stacks' and crystalline oxides' values were calculated beforehand in the DFT code, with the same PAW files. A threshold shift is the vacuum step of a blank, which is the same stack with a layer of HfO₂, less this stack's.", "check_against_measurements": "This method missed its check: for six elements, differences between mean shifts were 0.32 V off, where 0.25 was allowed and predicting no change gives 0.44. That supports a large change's direction, and not its size. The other quantities are unchecked. No measured shift was compared for In.", "limits": "There is no silicon channel, gate metal or fixed charge, and the layer was put at the interface by hand. The potentials have no explicit long-range electrostatics. PET-MAD's energies favour large dipoles more than r²SCAN's do, so it probably exaggerates differences between layers. The slab's free faces can set its gap. The melt's height is fixed by an assumed volume for each oxide, which the added thickness mostly repeats.", "note": "This is one small glass. Its step scatters from glass to glass by 0.6 to 1.2 V, depending on the layer, so only the mean of many is a prediction. A state's shares are as the DFT code divides it among the atoms, and another division would give other shares.", "zero_of_the_shifts": "The blank only adds HfO₂ to HfO₂, which should shift nothing, yet its vacuum step lies 0.26 ± 0.05 V from that of the stack with no layer, for an unknown cause. So the zero of these shifts is unsure by about that much, and those from the blank were mostly more negative than the measured ones.", "threshold_shift_of_all_cells_V": {"mean": -0.276, "standard_error": 0.065, "cells": 128, "mean_from_the_stack_with_no_layer": -0.012}, "r2SCAN": {"vacuum_step_hafnia_less_silica_eV": -1.227, "slab_gap_eV": 3.003, "highest_filled_state_shares": {"O": 0.95, "Si": 0.03, "Hf": 0.0, "In": 0.01, "Mg": 0.01}, "lowest_empty_state_shares": {"O": 0.56, "Si": 0.02, "Hf": 0.06, "In": 0.36, "Mg": 0.0}, "threshold_shift_V": 0.082, "largest_force_left_eV_per_angstrom": 0.091, "dopants": {"In": {"effective_coordination_number": 4.77, "oxygen_bond_angstrom": 2.132, "share_of_its_oxygens_on_Si": 0.57, "share_of_its_oxygens_on_Hf": 0.57}, "Mg": {"effective_coordination_number": 4.83, "oxygen_bond_angstrom": 2.016, "share_of_its_oxygens_on_Si": 0.4, "share_of_its_oxygens_on_Hf": 0.7}}, "Si_O_Si_bridges": 41, "oxygens_on_one_Si": 14, "O_O_bonds": 0}, "structure_from_the_learned_potentials": {"cell_angstrom": [10.5, 10.5, 29.0], "elements": "O O O O O O O O O Si O O Si Si O Si Si Si O O O O O O O Si O O O O O Si O O O O O O O O O O Si Si Si O Si O O O Si O O O Si Si O O Si Si Si O Si O Si Si O O Si O Si Si O Hf O O Hf Hf Hf O O Hf Hf O O O O Hf O O O O Hf Hf Hf Hf Hf O O O O Hf Hf O O O Hf O Hf O O O Hf Hf O O Hf O O Hf O Hf O O O Hf Hf O O O O O O Hf O O O O O O O O O O O O O In Mg In Mg O In O O O O O In In O O In", "tags": "0110111011010100010100100010011100100001110011011111110100010000010011112111221212211112112211111122211222221222112122222212122111112212221211111111111111111111111", "positions_angstrom": [[2.528, 2.356, 7.947], [1.762, 0.693, 14.976], [9.137, 0.234, 10.786], [9.384, 2.866, 5.674], [1.124, 3.972, 12.261], [0.793, 1.336, 12.7], [9.04, 5.446, 17.698], [5.701, 1.542, 8.332], [5.126, 1.863, 10.92], [2.167, 8.39, 9.872], [9.777, 0.232, 5.944], [1.504, 7.256, 10.893], [1.121, 2.605, 8.721], [8.325, 1.59, 11.22], [4.651, 5.591, 5.405], [5.046, 5.304, 8.559], [5.757, 1.38, 6.72], [9.962, 9.622, 9.93], [10.267, 6.33, 7.76], [7.238, 1.336, 12.467], [6.161, 8.542, 8.062], [0.676, 4.146, 8.565], [6.373, 8.873, 13.673], [8.3, 8.687, 6.393], [2.06, 7.514, 8.545], [2.782, 2.344, 6.329], [0.242, 2.742, 14.956], [6.246, 7.569, 5.619], [6.214, 5.723, 7.527], [9.576, 8.157, 10.522], [1.123, 9.66, 9.95], [10.412, 6.808, 10.877], [2.756, 3.814, 5.641], [6.211, 10.37, 6.245], [7.505, 2.253, 9.997], [10.495, 1.789, 7.88], [9.468, 9.701, 8.399], [2.093, 6.323, 6.236], [4.251, 1.66, 6.106], [3.742, 8.874, 9.816], [1.185, 2.187, 10.262], [5.95, 8.335, 10.987], [6.706, 8.83, 6.565], [8.045, 3.649, 6.261], [0.357, 1.197, 14.266], [4.18, 1.868, 15.812], [3.29, 5.213, 6.223], [7.55, 6.811, 12.285], [5.404, 3.369, 13.055], [4.844, 6.592, 9.483], [5.55, 1.863, 12.51], [5.541, 4.004, 9.393], [4.861, 0.716, 13.341], [10.177, 6.423, 12.438], [1.117, 7.121, 7.274], [5.643, 2.291, 16.367], [1.428, 1.684, 5.68], [7.371, 4.934, 5.433], [9.78, 4.975, 8.526], [0.552, 2.594, 11.704], [6.162, 5.963, 5.922], [6.855, 2.518, 6.284], [9.676, 9.382, 6.828], [8.59, 4.231, 7.701], [10.389, 1.69, 6.248], [5.231, 8.167, 9.509], [3.717, 4.89, 7.753], [0.492, 8.458, 6.583], [6.208, 7.722, 12.5], [9.682, 5.576, 10.055], [5.925, 2.448, 9.648], [8.795, 6.632, 13.28], [3.636, 9.136, 23.595], [1.934, 6.929, 19.496], [3.561, 2.77, 19.861], [8.125, 3.05, 18.383], [1.887, 2.736, 23.165], [1.888, 7.985, 23.163], [1.948, 1.542, 19.449], [7.139, 6.696, 23.532], [1.885, 0.159, 17.892], [3.636, 5.321, 22.065], [5.388, 7.984, 23.164], [0.401, 6.147, 15.612], [0.16, 2.674, 19.472], [3.596, 5.555, 19.999], [7.285, 8.17, 19.435], [0.141, 0.071, 22.064], [8.843, 5.357, 14.296], [5.282, 5.407, 18.167], [0.135, 3.886, 23.589], [5.386, 9.451, 21.776], [3.705, 4.143, 18.536], [8.891, 1.553, 19.416], [5.499, 6.959, 19.437], [8.935, 6.906, 16.013], [7.032, 4.577, 17.588], [0.22, 8.108, 19.76], [0.138, 6.697, 23.531], [3.639, 1.446, 23.538], [1.888, 4.2, 21.773], [5.578, 7.886, 15.544], [3.665, 9.456, 18.045], [8.89, 9.455, 21.772], [1.89, 1.474, 21.583], [8.891, 6.726, 21.577], [8.887, 2.734, 23.158], [0.138, 9.138, 23.589], [7.034, 9.681, 18.037], [7.135, 3.885, 23.584], [5.384, 1.472, 21.577], [7.139, 1.445, 23.528], [8.955, 6.868, 19.425], [0.227, 9.473, 18.289], [5.387, 6.723, 21.58], [8.92, 7.898, 14.278], [5.386, 2.735, 23.158], [8.887, 4.203, 21.77], [8.893, 1.475, 21.576], [0.137, 5.32, 22.063], [1.89, 6.722, 21.58], [7.138, 0.068, 22.062], [0.197, 0.249, 19.921], [3.638, 3.888, 23.591], [1.867, 8.098, 17.666], [7.137, 5.32, 22.063], [3.638, 0.07, 22.069], [0.14, 5.606, 19.906], [4.04, 9.173, 15.863], [4.279, 6.32, 15.793], [3.674, 8.038, 19.554], [5.29, 0.138, 18.036], [1.89, 9.449, 21.771], [8.889, 7.987, 23.16], [5.412, 8.125, 17.729], [3.637, 6.695, 23.535], [0.138, 1.446, 23.535], [5.385, 4.201, 21.769], [3.502, 0.181, 19.891], [7.138, 9.136, 23.588], [7.154, 0.512, 19.852], [2.072, 2.979, 17.75], [2.6, 4.514, 14.862], [7.038, 6.318, 16.286], [9.549, 0.334, 14.498], [6.775, 1.21, 16.023], [5.426, 2.825, 17.961], [0.423, 4.694, 14.024], [3.688, 0.221, 14.729], [2.254, 2.632, 15.723], [5.218, 1.436, 19.576], [2.052, 5.458, 18.003], [4.746, 4.812, 14.314], [9.419, 2.703, 11.62], [5.203, 6.784, 13.422], [7.264, 9.026, 16.119], [7.247, 5.62, 19.764], [8.988, 0.098, 17.978], [2.311, 6.498, 16.149], [0.197, 4.27, 18.247], [9.373, 8.005, 17.642], [6.103, 3.808, 15.845], [7.552, 10.47, 14.496]]}, "structure_after_r2SCAN": {"cell_angstrom": [10.5, 10.5, 29.0], "elements": "O O O O O O O O O Si O O Si Si O Si Si Si O O O O O O O Si O O O O O Si O O O O O O O O O O Si Si Si O Si O O O Si O O O Si Si O O Si Si Si O Si O Si Si O O Si O Si Si O Hf O O Hf Hf Hf O O Hf Hf O O O O Hf O O O O Hf Hf Hf Hf Hf O O O O Hf Hf O O O Hf O Hf O O O Hf Hf O O Hf O O Hf O Hf O O O Hf Hf O O O O O O Hf O O O O O O O O O O O O O In Mg In Mg O In O O O O O In In O O In", "tags": "0110111011010100010100100010011100100001110011011111110100010000010011112111221212211112112211111122211222221222112122222212122111112212221211111111111111111111111", "positions_angstrom": [[2.528, 2.356, 7.947], [1.968, 0.733, 14.902], [9.228, 0.272, 10.756], [9.384, 2.866, 5.674], [1.254, 3.982, 12.201], [0.907, 1.355, 12.66], [9.333, 5.499, 17.552], [5.701, 1.542, 8.332], [5.217, 1.847, 10.901], [2.217, 8.415, 9.848], [9.777, 0.232, 5.944], [1.582, 7.291, 10.888], [1.121, 2.605, 8.721], [8.422, 1.636, 11.161], [4.651, 5.591, 5.405], [5.046, 5.304, 8.559], [5.757, 1.38, 6.72], [10.022, 9.637, 9.908], [10.267, 6.33, 7.76], [7.366, 1.352, 12.414], [6.161, 8.542, 8.062], [0.676, 4.146, 8.565], [6.563, 8.883, 13.584], [8.3, 8.687, 6.393], [2.06, 7.514, 8.545], [2.782, 2.344, 6.329], [0.446, 2.779, 14.912], [6.246, 7.569, 5.619], [6.214, 5.723, 7.527], [9.656, 8.176, 10.519], [1.177, 9.686, 9.9], [10.495, 6.819, 10.839], [2.756, 3.814, 5.641], [6.211, 10.37, 6.245], [7.574, 2.288, 9.948], [10.495, 1.789, 7.88], [9.468, 9.701, 8.399], [2.093, 6.323, 6.236], [4.251, 1.66, 6.106], [3.788, 8.886, 9.787], [1.238, 2.164, 10.24], [6.036, 8.334, 10.934], [6.706, 8.83, 6.565], [8.045, 3.649, 6.261], [0.54, 1.227, 14.24], [4.416, 1.908, 15.763], [3.29, 5.213, 6.223], [7.675, 6.785, 12.201], [5.566, 3.379, 12.992], [4.85, 6.592, 9.486], [5.686, 1.868, 12.471], [5.562, 4.007, 9.384], [5.021, 0.714, 13.304], [10.304, 6.385, 12.385], [1.117, 7.121, 7.274], [5.907, 2.33, 16.251], [1.428, 1.684, 5.68], [7.371, 4.934, 5.433], [9.78, 4.975, 8.526], [0.644, 2.611, 11.678], [6.162, 5.963, 5.922], [6.855, 2.518, 6.284], [9.676, 9.382, 6.828], [8.59, 4.231, 7.701], [10.389, 1.69, 6.248], [5.265, 8.162, 9.49], [3.717, 4.89, 7.753], [0.492, 8.458, 6.583], [6.356, 7.727, 12.431], [9.715, 5.596, 10.046], [5.98, 2.458, 9.627], [8.916, 6.603, 13.203], [3.955, 9.15, 23.456], [2.231, 6.931, 19.36], [3.88, 2.787, 19.704], [8.515, 3.085, 18.223], [2.206, 2.749, 23.025], [2.206, 7.998, 23.023], [2.258, 1.564, 19.316], [7.458, 6.709, 23.392], [2.197, 0.177, 17.772], [3.955, 5.334, 21.925], [5.706, 7.997, 23.024], [0.626, 6.262, 15.443], [0.48, 2.695, 19.398], [3.881, 5.557, 19.855], [7.586, 8.18, 19.331], [0.459, 0.084, 21.925], [8.994, 5.363, 14.256], [5.594, 5.413, 18.074], [0.454, 3.9, 23.449], [5.704, 9.464, 21.636], [3.997, 4.168, 18.39], [9.222, 1.573, 19.283], [5.802, 6.971, 19.317], [9.17, 6.996, 15.909], [7.335, 4.6, 17.467], [0.528, 8.123, 19.63], [0.457, 6.71, 23.392], [3.957, 1.46, 23.398], [2.206, 4.213, 21.634], [5.818, 7.893, 15.468], [3.973, 9.474, 17.956], [9.208, 9.468, 21.632], [2.208, 1.487, 21.444], [9.209, 6.739, 21.438], [9.206, 2.747, 23.018], [0.457, 9.152, 23.45], [7.348, 9.7, 17.94], [7.453, 3.898, 23.445], [5.702, 1.485, 21.438], [7.457, 1.458, 23.389], [9.26, 6.893, 19.303], [0.534, 9.495, 18.164], [5.706, 6.736, 21.44], [9.074, 7.912, 14.136], [5.704, 2.748, 23.019], [9.205, 4.217, 21.63], [9.211, 1.488, 21.436], [0.455, 5.333, 21.923], [2.208, 6.735, 21.44], [7.456, 0.082, 21.923], [0.508, 0.26, 19.785], [3.956, 3.901, 23.451], [2.161, 8.111, 17.544], [7.455, 5.334, 21.923], [3.956, 0.083, 21.929], [0.44, 5.61, 19.77], [4.288, 9.177, 15.787], [4.53, 6.325, 15.758], [3.969, 8.04, 19.436], [5.605, 0.156, 17.908], [2.209, 9.462, 21.632], [9.207, 8.0, 23.02], [5.716, 8.155, 17.634], [3.956, 6.708, 23.395], [0.456, 1.459, 23.395], [5.703, 4.215, 21.629], [3.824, 0.201, 19.759], [7.456, 9.15, 23.449], [7.472, 0.543, 19.708], [2.345, 2.991, 17.641], [2.811, 4.563, 14.759], [7.296, 6.357, 16.213], [9.756, 0.34, 14.497], [7.032, 1.261, 15.876], [5.78, 2.853, 17.854], [0.59, 4.731, 13.96], [3.882, 0.232, 14.704], [2.492, 2.681, 15.61], [5.53, 1.46, 19.437], [2.32, 5.465, 17.863], [4.962, 4.842, 14.246], [9.513, 2.743, 11.578], [5.362, 6.803, 13.367], [7.533, 9.046, 16.006], [7.568, 5.627, 19.629], [9.303, 0.132, 17.847], [2.543, 6.54, 16.024], [0.448, 4.262, 18.12], [9.641, 8.065, 17.537], [6.332, 3.854, 15.724], [7.756, 10.488, 14.382]]}, "run_times": ["melt and quench of 2 cells with the learned potential PET-MAD, 64 runs (163 atoms): 2,043 to 5,865 s each on 4 vCPUs (AMD EPYC, Intel Xeon).", "r²SCAN relaxation, 128 runs (163 atoms): 87 to 713 s each on 16 vCPUs (AMD EPYC, Intel Xeon).", "HSE06 single point, 4 runs (163 atoms): 634 to 851 s each on 16 vCPUs (AMD EPYC, Intel Xeon)."]}